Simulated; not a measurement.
{"formula": "KRhF6", "space_group": "R-3m", "property": "refractive index and optical absorption", "method": {"name": "r²SCAN by independent particles, moved to HSE06's gap, without excitons, local fields, phonons or spin–orbit coupling", "program": "dft", "known_error": "We have no test on magnets, and in our tests on 54 other crystals with direct gaps over 1.2 eV, it missed the refractive index measured below the gap by 3% on average."}, "notes": ["The onsets share the error of HSE06's gap. In our one test on a magnet of a 4d or 5d metal HSE06's gap was about 2 eV wider than the measured one, and in 44 magnetic insulators of 3d metals it missed by 0.7 eV on average.", "The remaining notes are on the crystal's structure and ground state.", "r²SCAN can choose the wrong magnetic order, or give one to a crystal that really has none."], "caution": "Some of these results are doubtful; see the notes after them.", "values": {"refractive_index_at_long_wavelengths": 1.78, "electronic_permittivity": 3.18, "refractive_index_at_589_nm": 2.52, "refractive_index_at_589_nm_by_polarisation": {"across c": 2.74, "along c": 2.5}, "birefringence_at_long_wavelengths": 0.096, "birefringence_at_589_nm": 2.022, "abbe_number": null, "onset_of_direct_absorption_at_1_per_μm_eV": 2.09, "onset_above_band_gap_eV": 0.04, "onset_of_direct_absorption_at_10_per_μm_eV": 2.1, "direct_absorption_at_589_nm_per_μm": 10, "efficiency_of_an_ideal_solar_cell_0.5_μm_thick_by_direct_absorption_percent": 7.8}, "structure": {"cell": {"a": 7.515, "c": 7.233}, "sites": [["K", "3a", 0, 0, 0], ["Rh", "3b", 0, 0, 0.5], ["F", "18h", 0.1165, 0.8835, 0.6507]], "relaxed_in": "r²SCAN", "starting_structure": "a calculated one from the Alexandria database"}, "ground_state": {"method": "r²SCAN", "program": "dft", "energy_above_hull_meV_per_atom": 0, "magnetic_order": "antiferromagnetic"}, "notes_on_the_results": {"notes": ["Every transition is moved up by 1.67 eV, which makes the least direct gap 2.09 eV, as in HSE06. The band gap in HSE06 is 2.05 eV, and without phonons nothing is absorbed between the two.", "The transition across r²SCAN's least direct gap is forbidden or nearly so: its Kane energy 2|p|²/m is under 0.01 eV. No transition at that point up to 3.0 eV higher has a mean Kane energy of 1 eV. But absorption is strong just above that gap, so the transition across the least direct gap doesn't describe the edge.", "Some polarisation reaches 1 per μm at 2.09 eV, but from 2.28 to 2.64 eV none does, and only at 3.19 eV do they all. In between, the strongest absorption falls back to 0.00 per μm, at 2.42 eV.", "Up to 9 eV, the mean ε₂, smoothed by 0.1 eV, has 6 peaks, of which the lowest in energy and the most prominent are 1.8 at 2.1 eV, 4.7 at 4.6 eV, 4.8 at 7.8 eV and 7.2 at 8.8 eV.", "Light of 589 nm lies above the direct gap, so the index there is the real part of a complex one, which we haven't tested and which can change fast with the wavelength. The mean index doesn't rise from 656 nm to 486, where it is 1.96 and 1.77, so it has no Abbe number.", "The mean indices, the absorption, its onsets and the efficiency are from n and k averaged over the three principal polarisations, whose permittivities are the eigenvalues of the complex tensor. The electronic permittivity is the mean of those eigenvalues in the static limit, and so needn't be the mean index squared. At 589 nm the three polarisations have indices of 1.84, 1.85 and 3.86, and coefficients 4πk/λ of 0.10, 0.61 and 30 per μm. The calculated state has less symmetry than the space group, so the principal polarisations aren't those that the space group singles out, and this spectrum is that of one domain. A figure across c is from ε averaged over that plane. The onsets that are given for single polarisations are for linear ones, which needn't be these. Where the polarisations differ much, a real film or powder can be far from their mean, depending on its grains' size and orientation.", "Sunlight (AM1.5G) offers 13.5 mA/cm² above the band gap of 2.05 eV, of which a film 500 nm thick on a mirror, with no reflection at its front, absorbs 4.9. With only the radiative loss of a perfect absorber with that gap, a film's efficiency would be 7.8%. That is as uncertain as the absorption near the edge.", "At photon energies where a polarisation has a negative ε₁ and an ε₂ under 0.05, it reflects light and hardly absorbs it, so its k counts as zero in the absorption, the onsets and the efficiency.", "The shift exceeds the gap that it corrects, so the strength of the absorption near the edge is uncertain. Where that absorption is strong, the index is uncertain too, even at long wavelengths. In a magnet one shift for all transitions is crude, and those within an ion's own shell, which colour many such crystals, are missing. Its magnetic order, with its orbitals, has less symmetry than the given structure, and so adds to any difference between polarisations. Domains, or warmth, would average that part out.", "The order of its spins splits polarisations that the given structure makes alike, so the spread of the onsets is unsure, and the birefringence may owe something to that order.", "The remaining notes are on the crystal's structure and ground state.", "In its magnetic order, a distortion strains the crystal by up to 1.1%, which is averaged out in the structure that is given.", "Without a U, the gap in r²SCAN of a compound with moments on an open d shell can be several times too narrow.", "The ground state leaves out spin–orbit coupling, which is strong on Rh, and can change or remove the moments, and with them the order and any gap."]}, "run_times": {"this_property": ["HSE06 single point with band energies (16 atoms, 45 k-points, bands at 10 k-points, spin-polarised): 46 s on 16 vCPUs (Intel Xeon).", "r²SCAN single point with independent-particle optics (16 atoms, 216 k-points, 128 bands, k·p interpolation between the k-points, spin-polarised): 73 s on 16 vCPUs (Intel Xeon).", "r²SCAN single point with independent-particle optics (16 atoms, 216 k-points, 1 k-point for the optics, 29 empty bands, spin-polarised): 34 s on 16 vCPUs (Intel Xeon).", "Together these used 41 vCPU-minutes."]}}